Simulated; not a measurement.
{"formula": "Zr2As2TeSe", "space_group": "Imm2", "property": "surface energy and work function", "of": {"face": "(0 1 0)", "termination": "As, with Zr2TeSe at 1.39 Å beneath it as cut"}, "method": {"name": "r²SCAN on a slab", "program": "dft", "known_error": "In our r²SCAN tests, work functions were 0.2 eV too low on average and up to 0.7 (37 faces of 16 crystals), and five elements' mean surface energies within 21% of measurement; compounds' are untested."}, "notes": ["The surface stress is rough: in our test on one face of a metal, it went from 0.8 to 1.9 N/m with the mesh and the thickness.", "The cut isn't flat, but goes round some atoms.", "The cut breaks 4.1 As–As (2.56 Å), 4.1 Zr–Se (2.93 Å) and 4.1 Zr–Te (2.88 Å) bonds per nm², for the two new faces together.", "The slab is bare and stoichiometric. A learned potential (PET-OMat) chose its cut and starting positions, from which r²SCAN relaxed it, with its middle held. A reconstruction may have been missed, and no other thickness was tried.", "The values leave out spin–orbit coupling."], "caution": "The crystal's structure or ground state is in some doubt; see the notes after the results.", "values": {"surface_energy_J_per_m2": 0.5, "work_function_eV": 5.11, "tensile_surface_stress_averaged_over_directions_N_per_m": 0.9, "outer_atoms_move_out_from_slab_middle_A": {"As": -0.09}}, "structure": {"cell": {"a": 3.702, "b": 5.348, "c": 13.264}, "sites": [["Zr", "2a", 0, 0, 0], ["Zr", "2a", 0, 0, 0.2498], ["As", "4d", 0, 0.2394, 0.6234], ["Te", "2b", 0, 0.5, 0.3314], ["Se", "2b", 0, 0.5, 0.9101]], "relaxed_in": "r²SCAN", "starting_structure": "a calculated one from the Open Quantum Materials Database", "slab": {"atoms": 30, "thickness_A": 13.4, "surface_cell": {"a": 3.7, "b": 13.26, "gamma": 90.0}}}, "ground_state": {"method": "r²SCAN", "program": "dft", "energy_above_hull_meV_per_atom": 38, "magnetic_order": "none"}, "notes_on_the_results": {"notes": ["The remaining notes are on the crystal's structure and ground state.", "The ground state's bands, in r²SCAN, touch or overlap only slightly, and that functional can close a real gap."]}, "run_times": {"this_property": ["The learned potential PET-OMat, first guess at the structure, which DFT may not use (6 atoms): 8 s on 4 vCPUs (Intel Xeon).", "The learned potential PET-OMat, screening and relaxations of candidate slabs, 3 runs (at most 112 atoms): from 32 s (1 face) to 96 s (13 faces) on 16 vCPUs, summing to 2.7 min.", "r²SCAN relaxation in a fixed cell, 3 runs (cell with vacuum): from 37 s (12 atoms, 70 k-points, 6 steps) to 64 s (30 atoms, 30 k-points, 7 steps) on 16 vCPUs (Intel Xeon), summing to 2.6 min.", "r²SCAN single point, 6 runs: from 13 s (12 atoms, 165 k-points, cell with vacuum) to 94 s (18 atoms, 120 k-points, cell with vacuum) on 16 vCPUs, summing to 5.0 min.", "Together these used 2.8 vCPU-hours.", "These runs were for 3 cuts of its faces together."]}}